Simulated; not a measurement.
{"formula": "Ba3Al4O9", "space_group": "P-1", "property": "point defect", "of": {"defect": "F on O's site", "site": ["O", "2i", 0.0386, 0.7902, 0.371]}, "method": {"name": "HSE06 supercell at one k-point, with the atoms held where r²SCAN left them after a search in PBEsol, and corrected for its size", "program": "VASP 6.6.1, with our DFT code for the band gap and the permittivities, and pydefect 0.10.1 for the correction", "known_error": "Twenty donors' levels were 0.13 eV from measured ones on average, but the eight deeper than 0.1 eV were 0.3 off and the worst 1.2."}, "notes": ["Only the nearest neighbours are listed, so longer bonds may be left out.", "The remaining notes are on the crystal's structure and ground state.", "The gap in r²SCAN is typically 20 to 30% too narrow, by our tests."], "caution": "Some of these results are doubtful; see the notes after them.", "structure": {"cell": {"a": 6.934, "b": 8.154, "c": 9.764, "alpha": 85.05, "beta": 73.61, "gamma": 73.7}, "sites": [["Ba", "2i", 0.0485, 0.0545, 0.1945], ["Ba", "2i", 0.1764, 0.5607, 0.1523], ["Ba", "2i", 0.3032, 0.2176, 0.4627], ["Al", "2i", 0.2607, 0.7221, 0.433], ["Al", "2i", 0.3338, 0.5581, 0.7323], ["Al", "2i", 0.414, 0.1848, 0.8057], ["Al", "2i", 0.4339, 0.8225, 0.9112], ["O", "2i", 0.0386, 0.7902, 0.371], ["O", "2i", 0.2044, 0.6995, 0.6196], ["O", "2i", 0.2317, 0.382, 0.7913], ["O", "2i", 0.2809, 0.0292, 0.8796], ["O", "2i", 0.2953, 0.6813, 0.8825], ["O", "2i", 0.3101, 0.2308, 0.1939], ["O", "2i", 0.3985, 0.5183, 0.3546], ["O", "2i", 0.4162, 0.7982, 0.0947], ["O", "2i", 0.4236, 0.8656, 0.3731]], "relaxed_in": "r²SCAN", "starting_structure": "a guess, made by putting other elements into another crystal's structure, and relaxing or resizing it with learned potentials"}, "values": {"host_band_gap_eV": 5.42, "stable_charges": null, "transition_levels": [{"charges": "+1/0", "above_valence_band_eV": null, "below_conduction_band_eV": null}, {"charges": "0/-1", "above_valence_band_eV": null, "below_conduction_band_eV": null}]}, "ground_state": {"method": "r²SCAN", "program": "our DFT code", "energy_above_hull_meV_per_atom": 0, "magnetic_order": "none"}, "notes_on_the_results": {"notes": ["Charges from +1 to −1 were calculated, in a supercell of 96 atoms whose images lie 12.1 Å apart. There, at one mean-value k-point, away from Γ, VASP relaxed 14 defect structures with PBEsol, and then, with r²SCAN, the best at each charge that the defect held. A relaxation stops, often at its first step in the second functional, once it is predicted to gain under 4 meV more in the first or 8 meV in the second, and that gain is counted. One that runs out of steps may have up to 50 meV left. The size correction (after Kumagai and Oba) uses a static permittivity of 8.7 to 10.1 by axis. Of three sites it is on the one that is lowest at a charge of +1, by 0.89 and 0.92 eV in PBEsol. Its other charges were started only there, and on another site its levels may differ. Of the nine sites that O has, only three were calculated.", "VASP then ran HSE06 on four of the defect's structures and on the perfect cell, with the atoms held. Those are the states that were stable in r²SCAN or might become so, and the hybrid hasn't tested any other charge. The valence-band top is the perfect cell's highest level, moved by r²SCAN's step from its k-point to the true top, and the gap of 5.4 eV is HSE06's by our DFT code.", "As the Fermi level rises through the gap, the defect's charge seems to go from +1 to 0, then −1. (+1/0) isn't settled: at a charge of 0, the study in r²SCAN, with self-interaction taken out, traps its electron, and the hybrid binds it less than that study does, and by under 0.6 eV if at all, on a structure from that study. Whatever that state's energy, the charges +1 and −1 cross 5.14 eV above the valence-band top and 0.28 eV below the conduction-band bottom, so the donor level is at least that deep. (0/−1) isn't settled: at a charge of 0, the study in r²SCAN, with self-interaction taken out, traps its electron, and the hybrid binds it less than that study does, and by under 0.6 eV if at all, on a structure from that study. The charge of −1 may not be stable at all, since the state at a charge of 0 may lie lower.", "Counting from the valence-band top, the study from r²SCAN's energies, in the same gap, has (+1/0) at 4.63 eV. That study's energy at a charge of 0 isn't plain r²SCAN's, whose self-interaction tends to spread a carrier. The trapped electron's energy is taken from its orbital, as calculated in the same structure without that carrier. Not all of that study's levels are settled.", "At a charge of +1, it has 1 Al at 1.78 Å and 1 Ba at 2.63 Å, where O had 1 Al at 1.74 Å and 1 Ba at 2.48 Å. At a charge of −1, it has 1 Al at 2.11 Å and 3 Ba at 2.76 to 2.83 Å, where O had 1 Al at 1.74 Å and 2 Ba at 2.48 to 2.65 Å, and lies 1.8 Å off the site.", "With self-interaction taken out, the study in r²SCAN traps an electron 0.79 eV from the conduction-band bottom, at a charge of 0. Methods can differ by half an eV or more on such a carrier, even on one structure.", "These further numbers aren't settled. A state at a charge of 0 isn't counted, since a carrier is bound less than in r²SCAN with its self-interaction taken out. If it is counted, then by HSE06's own states, at +1, 0 and −1, (+1/0) lies 0.44 eV below the conduction-band bottom, and (0/−1) lies 0.12 eV below the conduction-band bottom.", "No starting structure put a second electron into the first one's distortion, so a state with two may lie lower than any here, which would deepen its level or add one.", "HSE06 often makes so wide a gap too narrow, by a few tenths of an eV or, in the widest, by over 2 eV, so levels may lie further from one edge or both than is given, and one just inside the true gap may be missed."]}, "run_times": {"this_property": ["Our DFT code, r²SCAN single point (32 atoms, 24 k-points): 9 s on 16 vCPUs (AMD EPYC).", "Our DFT code, HSE06 single point with band energies (32 atoms, 12 k-points, bands at 1 k-point): 2.8 min on 16 vCPUs (AMD EPYC).", "Our DFT code, r²SCAN single point with band energies (32 atoms, 48 k-points, bands at 4 k-points): 15 s on 16 vCPUs (AMD EPYC).", "Our DFT code, r²SCAN DFPT Γ-point phonons, permittivity and Born charges with their ground state (32 atoms, 24 k-points, further k-points of its own for the field's response): 89 s on 16 vCPUs (AMD EPYC).", "pydefect, finite-size charge corrections, 19 runs: 2 to 4 s each on 4 vCPUs (AMD EPYC), summing to 48 s.", "Its runs, timed or not, include those on the perfect crystal, and the semilocal search for the defect's structures."]}}